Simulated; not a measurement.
{"property": "core-level binding energies and their shifts (XPS)", "surface": "bare amorphous HfO₂", "species": "MeOH (methanol), after a reaction on the surface. It is split into CH3O (bonded to the surface's Hf) and H (bonded to the surface's O). Within the adsorbate 1 O–H bond opened.", "structure_from": "r²SCAN+rVV10 in our DFT code relaxed it, after a search with a learned potential. That search was for the whole adsorbate and met this product on the way, so other products may lie lower, and the barrier to it wasn't calculated. In that functional it lies at -2.34 eV from the clean slab and the free adsorbate.", "series": ["Core levels of the products of the adsorption of water and the alcohols, ROH, on bare amorphous HfO₂, changing the group R", "Core levels of the products of the adsorption of MeOH on bare HfO₂, changing its form and face", "Core levels of the products of the adsorption of MeOH on amorphous HfO₂, changing how the surface is ended"], "slab": "The slab was cut from a glass that the learned potential PET-MAD-S 1.6 quenched from the melt, and that r²SCAN+rVV10 relaxed to zero stress. Its lower part is held, and carries three split water molecules. That potential placed the water, and annealed the slab, and r²SCAN+rVV10 then chose among several forms. Here its cell has 60 O, 28 Hf, 10 H and C in all, on 1.19 nm², which makes 0.84 of the added species per nm². This is one patch of 1.2 nm² of one glass, whose sites differ from each other and from other patches'.", "definition": "A binding energy is the energy that takes one electron out of that atom's core shell, with the other electrons relaxed and the nuclei held, as in the main line of an X-ray photoelectron spectrum (XPS). It counts from the clean face's vacuum level, with the substrate's own lines held where they are on the clean face, as spectra are aligned in practice. A measured spectrum counts from the sample's Fermi level, and so lies several eV lower, so it's the distances between the lines here, the substrate's included, that compare with one. A shift is this line less the other, so that a positive one is a higher binding energy. Its initial-state part is the change in the depth of the shell's Kohn–Sham level without a hole, and its final-state part is the rest, which is negative where the hole is better screened. Satellites, multiplets and vibrations are left out.", "method": "Plane-wave PAW DFT in VASP 6.6.1, in r²SCAN, HSE06 and PBEsol, all on that one structure, with a cutoff of 450 eV, real-space projectors, Gaussian smearing of 0.05 eV, the Γ point, and the Coulomb kernel cut off across the vacuum. The PAW files are O, Hf_sv_GW, H and C. Each energy is the difference of two self-consistent total energies, with and without the hole (ΔSCF). The hole is spherical and has no spin, and the rest of the core is frozen. The runs have no spin. The electron leaves the slab. Our own classical correction turns the thin slab, with a hole in every cell, into a thick solid with one hole. It treats the hole as a charge in a layered dielectric (after Komsa and Pasquarello, Phys. Rev. Lett. 110, 095505, 2013), whose permittivity is the slab's own answer to a field in r²SCAN. With a hole the bands' fillings are held, with few or no empty bands, so VASP's warnings of too few bands and of their order are expected. The energy is minimised until a step gains under 3 meV, or for at most 16 steps (twice, if those still gain over 30), in PBEsol from the ground state's orbitals, and then in each other functional from the last one's. That aims at the state which grows out of the ground state, though where the hole pulls an empty level down, electrons can drift into it. Charges are Bader's, from critic2, and count the hole's own. They're only a rough guide to a shift, since a hole makes its atom's basin swell, and the border between two atoms of one element moves easily. So a species' gain of Bader electrons overstates what the hole draws from the slab, most of all where its atom is bonded to the surface. A bond here is a distance within about 0.4 Å of the sum of two covalent radii.", "scale": "The calculation gives only differences, so each functional is made to match one measured line of each element, which no shift depends on: O 1s at 539.9 eV in H2O gas (as given by Ozaki et al., 2016); C 1s at 290.84 eV in CH4 gas (as given by Wang and Chong, 2025); Hf 4f7/2 at 14.2 eV from the Fermi level in hafnium (as given by the X-Ray Data Booklet), with HSE06 made to match r²SCAN on HfCl4 gas instead. ", "known_errors": "Our lab check was on OH, water and small molecules on oxides, half of them on TiO₂. r²SCAN missed 14 measured shifts between two lines of one element in one sample by 0.30 eV on average, or 11% of their mean size (HSE06 by 0.31 eV and PBEsol by 0.29 eV), and by 1.1 at most, and had the right sign in 14 of the 14 of 0.2 eV or more. It missed 4 distances between lines of unlike elements by 0.34 eV on average, or 0.16% (HSE06 by 0.26 eV and PBEsol by 0.53 eV), and by 0.5 at most. That met our own marks. It had no case like this one, with such a species on this sort of substrate, so these values' errors may be larger. A transition metal's own line in a compound is less sure: r²SCAN missed 6 measured shifts of Ti, Cr, Fe and Co between gases by 0.45 eV on average, or 18% (HSE06 by 0.30 eV). The scale of Hf is set in a metallic crystal, and carries over to other materials less well. On such scales r²SCAN's binding energies of gases were off from measurements by -0.1 to +0.1 eV for Sn, -1.2 to -0.3 eV for Ti, -1.1 to -0.3 eV for Cr, +0.3 to +0.4 eV for Fe and +0.2 to +0.9 eV for Co (at most 0.3%), and no other element was tested. A distance between such a line and another element's has that error too, and shifts between like compounds should be surer. On the molecules by which we chose the PAW files, r²SCAN's shifts differed on average from those of all-electron PySCF, whose whole core relaxes, by 0.03 eV for O (2%; 8 molecules; 0.05 eV in the final-state part alone), 0.05 eV for C (1%; 10 molecules; 0.03 eV in the final-state part alone) and 0.04 eV for Hf (2%; 3 molecules; 0.25 eV in the final-state part alone). In tests on a few insulators and semiconductors, a line moved by 0.03 eV on average and 0.16 at most with the holes twice as far apart, at the same coverage (21 holes, in PBEsol); by 0.03 eV on average and 0.10 at most with a thicker slab (9 holes, in PBEsol); by 0.01 eV on average and 0.08 at most with a finer k-mesh (15 holes, in PBEsol); by 0.03 eV on average and 0.13 at most with a cutoff of 600 eV and exact projectors (9 holes, in r²SCAN). Between our thin slabs of one compound, the distance of the substrate's own lines from each other varies by up to about 0.4 eV (0.7 in SrTiO₃). No shift of a surface species from a free molecule was checked against measurements, and such a one also has the error of the face's vacuum level. The lines are for this coverage, and include the field of the species in the other cells. In three PBEsol tests outside metals, a quarter of the coverage moved a line by 0.14 to 0.37 eV, or 14 to 27% of the species' change to the vacuum level. A line also depends on its structure: bonds 0.02 Å shorter moved one molecule's Hf 4f by 0.22 eV.", "substrate": {"about": "Its own lines are of a hole on one atom near the clean slab's middle, which is only 5 Å under its outermost atoms, moved by their initial-state shifts to the mean of that element's atoms there.", "binding_energy_eV": {"Hf 4f7/2": {"r²SCAN": 21.77, "HSE06": 21.77, "PBEsol": 21.44}, "O 1s": {"r²SCAN": 535.61, "HSE06": 535.62, "PBEsol": 535.77}}, "standard_deviation_of_those_atoms'_levels_in_r²SCAN_eV": {"Hf": 0.26, "O": 0.36}, "electronic_permittivity_in_the_slab's_middle_in_r²SCAN": 4.4, "change_of_the_vacuum_level_from_the_clean_face's_in_r²SCAN_eV": -0.31}, "lines": [{"line": "O 1s", "atom": "O1", "which_is": "O in CH3O, bonded to C, and to Hf of the surface", "atoms_like_it_with_itself": 1, "bond_lengths_ang": {"C": [1.4], "surface Hf": [1.93]}, "height_over_the_clean_face's_outermost_heavy_atom_ang": 0.0, "binding_energy_eV": {"r²SCAN": 536.02, "HSE06": 535.96, "PBEsol": 536.18}, "shifts": [{"from": "the substrate's own line", "eV": {"r²SCAN": 0.42, "HSE06": 0.34, "PBEsol": 0.41}, "initial-state_part_in_r²SCAN_eV": -0.26, "final-state_part_in_r²SCAN_eV": 0.68}, {"from": "free MeOH's O bonded to H and C", "eV": {"r²SCAN": -3.08, "HSE06": -3.14, "PBEsol": -3.0}, "initial-state_part_in_r²SCAN_eV": -0.19, "final-state_part_in_r²SCAN_eV": -2.89}], "in_r²SCAN": {"bader_charge_without_and_with_the_hole_e": [-1.21, -0.7], "species'_gain_of_bader_electrons_with_the_hole": 0.3, "correction_for_the_hole's_images_already_included_eV": 2.61}}, {"line": "C 1s", "atom": "C2", "which_is": "C in CH3O, bonded to 3 H and O", "atoms_like_it_with_itself": 1, "bond_lengths_ang": {"H": [1.09, 1.09, 1.1], "O": [1.4]}, "height_over_the_clean_face's_outermost_heavy_atom_ang": 1.2, "binding_energy_eV": {"r²SCAN": 291.06, "HSE06": 291.07, "PBEsol": 291.04}, "shifts": [{"from": "free MeOH's C bonded to 3 H and O", "eV": {"r²SCAN": -1.44, "HSE06": -1.45, "PBEsol": -1.44}, "initial-state_part_in_r²SCAN_eV": 0.14, "final-state_part_in_r²SCAN_eV": -1.58}], "in_r²SCAN": {"bader_charge_without_and_with_the_hole_e": [0.59, -0.53], "species'_gain_of_bader_electrons_with_the_hole": 0.19, "correction_for_the_hole's_images_already_included_eV": 2.83}}, {"line": "Hf 4f7/2", "atom": "Hf3", "which_is": "surface Hf bonded to 5 O, and to O of the species", "atoms_like_it_with_itself": 1, "bond_lengths_ang": {"O": [2.0, 2.07, 2.15, 2.18, 2.29], "species O": [1.93]}, "height_over_the_clean_face's_outermost_heavy_atom_ang": -1.9, "binding_energy_eV": {"r²SCAN": 21.36, "HSE06": 21.35, "PBEsol": 21.04}, "shifts": [{"from": "the substrate's own line", "eV": {"r²SCAN": -0.41, "HSE06": -0.43, "PBEsol": -0.4}, "initial-state_part_in_r²SCAN_eV": -0.52, "final-state_part_in_r²SCAN_eV": 0.11}], "in_r²SCAN": {"bader_charge_without_and_with_the_hole_e": [2.59, 2.74], "correction_for_the_hole's_images_already_included_eV": 2.38}}, {"line": "O 1s", "atom": "O4", "which_is": "surface O bonded to H and 2 Hf", "atoms_like_it_with_itself": 1, "bond_lengths_ang": {"H": [0.96], "Hf": [2.19, 2.2]}, "height_over_the_clean_face's_outermost_heavy_atom_ang": -0.4, "binding_energy_eV": {"r²SCAN": 537.28, "HSE06": 537.27, "PBEsol": 537.3}, "shifts": [{"from": "the substrate's own line", "eV": {"r²SCAN": 1.67, "HSE06": 1.65, "PBEsol": 1.53}, "initial-state_part_in_r²SCAN_eV": 0.56, "final-state_part_in_r²SCAN_eV": 1.11}], "in_r²SCAN": {"bader_charge_without_and_with_the_hole_e": [-1.31, -0.78], "correction_for_the_hole's_images_already_included_eV": 2.5}}], "agreement_of_the_functionals": {"shifts_whose_sign_they_agree_on": 5, "shifts_whose_sign_they_disagree_on": 0, "their_mean_span": "0.08 eV, or 6% of the shifts' mean size"}, "clean_face's_top_atoms'_binding_energies_in_r²SCAN_eV": ["O bonded to 3 Hf, 2.7 Å deep: 535.61", "Hf bonded to 5 O, 0.8 Å deep: 21.31", "Hf bonded to 5 O, 1.9 Å deep: 21.94", "O bonded to 2 Hf, 0.5 Å deep: 534.55", "O bonded to 2 Hf, 0.4 Å deep: 535.39", "Hf bonded to 6 O, 1.3 Å deep: 21.36", "Hf bonded to 6 O, 2.1 Å deep: 22.14", "Hf bonded to 7 O, 2.2 Å deep: 22.02", "O bonded to 4 Hf, 2.2 Å deep: 536.06"], "structure": {"about": "In Å, with z along the outward normal. The atoms with lines are numbered, and the rest of the species and the slab's nearest atoms follow.", "cell_ang": [[11.045, 0.0, 0.0], [-0.301, 10.819, 0.0], [0.0, 0.0, 24.0]], "atoms": ["O1 0.00 0.00 0.00", "C2 0.03 0.65 1.24", "Hf3 -0.07 0.26 -1.91", "O4 1.49 -2.96 -0.45", "H -0.56 0.09 1.97", "H 1.07 0.73 1.59", "H -0.39 1.66 1.15", "H 0.86 -2.85 0.26", "O 1.86 0.18 -2.41", "O -0.38 -1.77 -2.15", "O -0.94 2.16 -1.41", "O -2.02 0.21 -2.91", "Hf 0.70 -3.56 -2.41", "Hf 3.14 -1.57 -0.90", "O 0.10 1.24 -3.97", "O 2.53 -2.58 -2.61", "O 2.95 0.12 0.09", "O 1.66 2.77 -1.40", "O -0.54 -5.17 -1.25", "Hf -2.56 2.23 -2.58", "O 4.73 -2.66 -0.47", "Hf -2.24 -1.86 -3.16", "Hf 2.05 1.07 -4.38", "O -0.95 -1.40 -4.80", "Hf 3.18 1.49 -1.31", "O 1.46 -5.54 -2.93", "Hf -1.40 0.56 -5.23"]}, "run_times": ["the ground state of a slab in VASP, in PBEsol and then r²SCAN and then HSE06, with its answer to a field (99 atoms): 1,364 s on 16 vCPUs (Intel Xeon).", "a core hole of a slab in VASP, in PBEsol and then r²SCAN and then HSE06, 4 runs (99 atoms): 1,123 to 1,711 s each on 16 vCPUs (AMD EPYC, Intel Xeon)."]}